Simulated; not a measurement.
{"formula": "CuPdF4", "space_group": "Pc", "property": "band gap and magnetic moments under pressure", "method": {"name": "r²SCAN, from cells of slightly less and more volume with the shape and atoms relaxed, at 0 K", "program": "dft", "known_error": "In our tests of r²SCAN on nine mostly stiff crystals without moments, the gap's dE/d ln V was on average 1.0 eV from the measured one and its dE/dP 7 meV per GPa, though a soft crystal's error per GPa can be many times that, and those tests say nothing of a magnet's slopes."}, "notes": ["The remaining notes are on the crystal's structure and ground state.", "r²SCAN can choose the wrong magnetic order, or give one to a crystal that really has none."], "caution": "The crystal's structure or ground state is in some doubt; see the notes after the results.", "values": {"gap_slope_with_pressure_meV_per_GPa": -23.7, "gap_slope_with_log_volume_eV": 1.86, "least_direct_gap_slope_with_log_volume_eV": 1.76, "log_moment_slope_with_log_volume": 0.11, "hydrostatic_bulk_modulus_GPa": 78.7}, "structure": {"cell": {"a": 5.357, "b": 4.686, "c": 6.034, "beta": 92.93}, "sites": [["Cu", "2a", 0, 0.2467, 0], ["Pd", "2a", 0.4966, 0.2542, 0.7139], ["F", "2a", 0.1617, 0.493, 0.2054], ["F", "2a", 0.3086, 0.0258, 0.9716], ["F", "2a", 0.6929, 0.4794, 0.9861], ["F", "2a", 0.8403, 0.0167, 0.7752]], "relaxed_in": "r²SCAN", "starting_structure": "a calculated one from the Alexandria database"}, "ground_state": {"method": "r²SCAN", "program": "dft", "energy_above_hull_meV_per_atom": 25, "band_gap_eV": 1.22, "magnetic_order": "antiferromagnetic"}, "notes_on_the_results": {"notes": ["With 2% less and more volume (steps of 0.02 in ln V), and the shape and atoms relaxed, in the same magnetic order, the pressure changes by +1.66 and −1.49 GPa, which is a bulk modulus of 78.7 GPa. Each 1% of volume changes a by 0.05%, b by 0.67% and c by 0.29%, and the angles too.", "The r²SCAN gap changes by −37 meV when squeezed and by +38 meV when stretched, so dE/d ln V is 1.86 eV and dE/dP is −23.7 meV per GPa.", "The least direct gap changes by −34 meV when squeezed and by +36 meV when stretched, so its dE/d ln V is 1.76 eV and its dE/dP is −22.3 meV per GPa.", "The integral of the spin density's size, which is 0.45 μB per atom, changes by −0.22% when squeezed and by +0.23% when stretched, so d ln m/d ln V is 0.11.", "The remaining notes are on the crystal's structure and ground state.", "The crystal's relaxation began in space group Pnc2 with 12 atoms in the primitive cell, and didn't keep that symmetry.", "Without a U, the gap in r²SCAN of a compound with moments on an open d shell can be several times too narrow."]}, "run_times": {"this_property": ["r²SCAN relaxation in a fixed cell, 9 runs (24 atoms, 126 k-points, spin-polarised): from 39 s (2 steps) to 2.7 min (3 steps) on 16 vCPUs, summing to 15 min.", "r²SCAN single point, 3 runs (12 atoms, 252 k-points, spin-polarised): 13 to 36 s each on 16 vCPUs, summing to 62 s.", "r²SCAN single point with band energies, 3 runs (12 atoms, 252 k-points, bands at 109 k-points, spin-polarised): 38 to 56 s each on 16 vCPUs (Intel Xeon), summing to 2.2 min.", "Together these used 4.9 vCPU-hours."]}}